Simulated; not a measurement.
{"series": "Adatoms on Co(0001) with Pb in a quarter of its top layer", "what_changes": "the adatom", "about": "These values are gathered from the members' own records, and the series may have further members that aren't given here. A pair of members is compared in the methods that have both. The methods disagree on it if two put it in opposite orders, each by more than any stated margin, and it's otherwise too close to tell if one is within that margin. Signs are counted likewise. A percentage is null where the mean size is within the margin. Agreement between methods doesn't show that they're right.", "quantities": [{"quantity": "barrier for hopping, in the easiest direction, in eV", "methods_and_checks": ["Plane-wave PAW in the DFT code. Sites and paths were searched on a learned potential that was corrected to each member's first method, and were converged in every semilocal one, while any hybrid's values are single points. A barrier for hopping is the highest saddle on the lowest route that was found from the adatom's lowest site to a copy of it, less that site's energy. On flat faces, mostly of metals, r²SCAN+rVV10's barriers have a median error of 26% against 87 measurements, which misses our mark of 20%. No strained, capped, alloyed or partly covered metal was among them."], "members": [{"member": "Cu", "RPBE": 0.463, "r²SCAN+rVV10": 0.471}, {"member": "Mo", "note": "Its own record lists a doubt, and the adatom is only metastable on the surface. A rearranged structure has an adsorption energy of -4.98 eV in RPBE.", "RPBE": 1.01, "r²SCAN+rVV10": 0.965}, {"member": "Ru", "note": "Its own record lists a doubt, and the adatom is only metastable on the surface. A rearranged structure has an adsorption energy of -5.57 eV in RPBE.", "RPBE": 0.917, "r²SCAN+rVV10": 0.94}], "agreement": {"margin": 0.02, "r²SCAN+rVV10 against RPBE": {"on_each_member's_sign": {"agree": 3, "disagree": 0}, "on_each_pair's_order": {"agree": 3, "disagree": 0}, "mean_difference": -0.00467, "mean_absolute_difference_as_percent_of_the_mean_size": 3.2, "mean_absolute_difference_in_changes_between_members_as_percent_of_their_mean_size": 12.4}}}, {"quantity": "barrier for exchange with a surface atom, in eV", "methods_and_checks": ["Plane-wave PAW in the DFT code. Sites and paths were searched on a learned potential that was corrected to each member's first method, and were converged in every semilocal one, while any hybrid's values are single points. In an exchange the adatom takes a surface atom's place, and that atom becomes the adatom. On flat faces, mostly of metals, r²SCAN+rVV10's barriers have a median error of 26% against 87 measurements, which misses our mark of 20%. No strained, capped, alloyed or partly covered metal was among them."], "members": [{"member": "Cu", "RPBE": 0.884, "r²SCAN+rVV10": 0.899}, {"member": "Mo", "note": "Its own record lists a doubt, and the adatom is only metastable on the surface. A rearranged structure has an adsorption energy of -4.98 eV in RPBE.", "r²SCAN+rVV10": 1.183}, {"member": "Ru", "note": "Its own record lists a doubt, and the adatom is only metastable on the surface. A rearranged structure has an adsorption energy of -5.57 eV in RPBE.", "RPBE": 1.075, "r²SCAN+rVV10": 1.151}], "agreement": {"margin": 0.02, "RPBE against r²SCAN+rVV10": {"on_each_member's_sign": {"agree": 2, "disagree": 0}, "on_each_pair's_order": {"agree": 1, "disagree": 0}, "mean_difference": -0.0455, "mean_absolute_difference_as_percent_of_the_mean_size": 4.4, "mean_absolute_difference_in_changes_between_members_as_percent_of_their_mean_size": 24.2}}}, {"quantity": "adsorption energy, in eV", "methods_and_checks": ["Plane-wave PAW in the DFT code. Sites and paths were searched on a learned potential that was corrected to each member's first method, and were converged in every semilocal one, while any hybrid's values are single points. An adsorption energy is from the clean slab and the free atom, and is negative where the atom binds. Against 26 measured adsorption energies of metal atoms, nearly all on metals, r²SCAN+rVV10's median error is 26% (0.53 eV; always guessing the measured median gives 15%), and it binds too strongly in 21. That misses our mark of 10%."], "members": [{"member": "Cu", "RPBE": -2.387, "r²SCAN+rVV10": -3.135}, {"member": "Mo", "note": "Its own record lists a doubt, and the adatom is only metastable on the surface. A rearranged structure has an adsorption energy of -4.98 eV in RPBE.", "RPBE": -3.349, "r²SCAN+rVV10": -3.385}, {"member": "Ru", "note": "Its own record lists a doubt, and the adatom is only metastable on the surface. A rearranged structure has an adsorption energy of -5.57 eV in RPBE.", "RPBE": -4.327, "r²SCAN+rVV10": -5.012}], "agreement": {"margin": 0.02, "r²SCAN+rVV10 against RPBE": {"on_each_member's_sign": {"agree": 3, "disagree": 0}, "on_each_pair's_order": {"agree": 3, "disagree": 0}, "mean_difference": -0.49, "mean_absolute_difference_as_percent_of_the_mean_size": 14.6, "mean_absolute_difference_in_changes_between_members_as_percent_of_their_mean_size": 36.7}}}]}